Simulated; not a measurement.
{"formula": "FeRh2", "space_group": "Cm", "property": "orbital make-up of the electronic states", "method": {"name": "r²SCAN, with Löwdin's projections of the states", "program": "our DFT code", "known_error": "In our tests on 61 crystals, our DFT code and VASP agreed within 0.05 eV on a centre and 1 point on a share nine times in ten, but another choice of orbitals often changes a share by 10 to 60% of itself, and typically moves a centre by 0.1 eV, or by 0.3 for an early metal's d and 0.7 for a metal's p."}, "notes": ["Our DFT code projects the states on free atoms' orbitals, made orthogonal by Löwdin's method, and our own script averages over energy, so counts and shares are approximate.", "A shell's centre is the mean energy of the middle 80% of its filled states, over all its element's atoms, and its marks are the means around their 10% and 90% points. Its count includes its share of the bonds, so a formally empty shell has one too.", "Energies are from the Fermi level, and states are counted down to −12 eV. A shell may have gaps between its marks, so its centre is a mean and needn't be a level. Weight in a distant band can pull a mark far out, and the centre too.", "Densities of states are of both spins, and are converged to about 5%, except beside narrow peaks and in dips. Those at the Fermi level are averaged over about 0.1 eV, so beside a steep edge they take in its tail.", "The rest of the states lies in shells that aren't named, such as most elements' outer s, or in no orbital, as between the atoms. Most metals' empty p shells aren't projected on, so their neighbours' counts and shares take in part of that weight.", "The remaining notes are on the crystal's structure and ground state.", "r²SCAN puts the magnetic metals Cr, Fe and Co too low in energy beside many of their compounds, so one that has been made can seem unstable, most of all where that element is among its competing phases.", "r²SCAN can give a metal moments that are too large, or that the real one lacks, and can choose the wrong order."], "caution": "The crystal's structure or ground state is in some doubt; see the notes after the results.", "values": {"filled_shells": {"Fe 3d": {"electrons_per_atom": 6.5, "centre_eV": -3.29, "lower_mark_eV": -5.3, "upper_mark_eV": -0.8}, "Rh 4d": {"electrons_per_atom": 8.3, "centre_eV": -2.99, "lower_mark_eV": -5.4, "upper_mark_eV": -0.7}}, "states_at_the_fermi_level_per_eV_per_atom": 0.78, "mean_states_per_eV_per_atom_in_ranges_from_the_fermi_level": {"−1.5 to 0 eV": 1.22, "−0.3 to 0 eV": 0.91, "0 to 0.3 eV": 0.72, "0 to 1.5 eV": 0.98}, "shares_at_the_fermi_level_percent": {"Rh 4d": 70, "Fe 3d": 19, "the rest": 10}, "states_at_the_fermi_level_per_eV_per_atom_of_its_element": {"Fe 3d": 0.45, "Rh 4d": 0.83}}, "structure": {"cell": {"a": 9.697, "b": 2.696, "c": 6.333, "beta": 104.7}, "sites": [["Fe", "2a", 0, 0, 0], ["Fe", "2a", 0.3301, 0, 0.6748], ["Rh", "2a", 0.049, 0, 0.6208], ["Rh", "2a", 0.3885, 0, 0.2808], ["Rh", "2a", 0.6666, 0, 0.3402], ["Rh", "2a", 0.7249, 0, 0.9459]], "relaxed_in": "r²SCAN", "starting_structure": "a calculated one from the Alexandria database"}, "ground_state": {"method": "r²SCAN", "program": "our DFT code", "energy_above_hull_meV_per_atom": 73, "magnetic_order": "antiferromagnetic"}, "notes_on_the_results": {"notes": ["Within 1.5 eV of the Fermi level the density of states, per eV and atom and averaged over about 0.1 eV, is highest (1.48) at −1.20 eV. Within 1.5 eV of the Fermi level it is lowest (0.69) at +0.15 eV.", "The remaining notes are on the crystal's structure and ground state.", "Another structure of this formula, one from Alexandria in space group Cmmm, lies 13 meV per atom below the crystal."]}, "run_times": {"this_property": ["Our DFT code, r²SCAN single point with density of states (12 atoms, 312 k-points, 1,848-point k-mesh for the density of states, spin-polarised): 3.2 min on 16 vCPUs (Intel Xeon)."]}}